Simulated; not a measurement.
{"formula": "Nb5Ga2Sb", "space_group": "I4/mcm", "property": "relaxed structure and formation energy", "method": {"name": "r²SCAN", "program": "dft", "known_error": "On alloys and other crystals with few anions or none in our tests, it missed measured formation enthalpies by 0.05 eV per atom and volumes by 1.5% on average. Its competing phases and elements may have used any of our builds. Put on one zero, their energies agreed within 0.13 meV per atom in nine of ten, but about one magnetic run in fifty ended in another state."}, "notes": ["A learned potential took the relaxation's first steps, and DFT finished it. No distortion of lower symmetry was looked for, except any that an order of spins or orbitals brings, so the crystal may be unstable against one.", "The values with spin–orbit coupling rest on a further run, with no atom moved. All the others leave it out.", "The hull is built from a list of measured and predicted phases of these elements, in the same method. Most of those were relaxed by a learned potential and then loosely by DFT, which in a few left the potential's cell as it was.", "In our tests the cohesive energies of 22 transition metals missed by 0.4 eV per atom on average, and a compound carries its elements' errors in proportion.", "The states at the Fermi level are averaged over about 0.1 eV.", "A label such as Nb1 counts that element's sites, in the structure's order.", "The formation energy is relative to bcc Nb, α-Ga and rhombohedral Sb.", "Our list of phases has no other structure of this formula, so none was compared."], "structure": {"cell": {"a": 6.801, "c": 12.215}, "sites": [["Nb", "4c", 0, 0, 0], ["Nb", "16l", 0.1632, 0.6632, 0.148], ["Ga", "8h", 0.3681, 0.8681, 0], ["Sb", "4a", 0, 0, 0.25]], "relaxed_in": "r²SCAN", "before_relaxation": {"source": "a calculated one from the Alexandria database", "space_group": "I4/mcm", "cell": {"a": 6.841, "c": 12.269}, "sites": [["Nb", "4c", 0, 0, 0], ["Nb", "16l", 0.1629, 0.6629, 0.1483], ["Ga", "8h", 0.3673, 0.8673, 0], ["Sb", "4a", 0, 0, 0.25]]}}, "values": {"formation_energy_eV_per_atom": -0.433, "energy_above_hull_meV_per_atom": 0, "cohesive_energy_eV_per_atom": 5.48, "band_gap_eV": 0.0, "states_at_fermi_level_per_eV_per_atom": 0.21, "unenhanced_sommerfeld_coefficient_mJ_per_K2_per_mol_of_atoms": 0.5, "density_g_per_cm3": 8.53, "volume_Å3_per_atom": 17.66, "magnetic_order": "none", "formation_energy_with_spin_orbit_eV_per_atom": -0.434, "band_gap_with_spin_orbit_eV": 0.0, "states_at_fermi_level_with_spin_orbit_per_eV_per_atom": 0.2, "dimensions_of_bonding": 3, "is_polar": false, "nearest_neighbours_Å": {"Ga–Ga": 2.54, "Nb–Ga": 2.66, "Nb–Sb": 2.83}, "neighbours": {"Nb1": "4 Ga at 2.66 Å, 2 Sb at 3.05 Å and 8 Nb at 3.12 Å", "Nb2": "3 Ga (1 at 2.67 and 2 at 2.71 Å), 2 Sb at 2.83 Å and 6 Nb at 3.00 to 3.34 Å", "Ga": "1 Ga at 2.54 Å and 8 Nb (2 at 2.66, 2 at 2.67 and 4 at 2.71 Å)", "Sb": "10 Nb (8 at 2.83 and 2 at 3.05 Å)"}, "lowest_mixture_of_other_formulas": [{"formula": "Nb3Ga2", "space_group": "P4/mbm", "share_of_atoms": 0.536, "formation_energy_eV_per_atom": -0.449, "structure_is_from": "the Materials Project"}, {"formula": "Nb4GaSb2", "space_group": "I4/mcm", "share_of_atoms": 0.25, "formation_energy_eV_per_atom": -0.403, "structure_is_by_analogy": true}, {"formula": "Nb3Sb", "space_group": "Pm-3n", "share_of_atoms": 0.214, "formation_energy_eV_per_atom": -0.364, "structure_is_from": "the Materials Project"}], "energy_above_that_mixture_meV_per_atom": -13}, "notes_on_the_results": {"notes": ["The relaxed crystal is itself among the listed phases, one from Alexandria.", "No lower state came from starting with parallel spins.", "Its electrons could fill whole bands, but these overlap the next by at least 0.70 eV."]}, "run_times": {"relaxation_and_ground_state": ["The learned potential PET-MAD, first guess at the structure, which DFT may not use (16 atoms): 17 s on 4 vCPUs (AMD EPYC).", "r²SCAN single point, 5 runs (16 atoms): from 13 s (5×5×5 k-mesh, light settings) to 30 s (300 k-points) on 4 vCPUs (AMD EPYC), summing to 1.8 min.", "r²SCAN relaxation (16 atoms, 147 k-points, 5 steps): 9 s on 16 vCPUs (AMD EPYC).", "r²SCAN single point with band energies (16 atoms, 200 k-points, bands at 90 k-points): 14 s on 16 vCPUs (AMD EPYC).", "r²SCAN single point with density of states (16 atoms, 75 k-points, 600-point k-mesh for the density of states): 10 s on 16 vCPUs (Intel Xeon).", "r²SCAN+SOC single point with density of states (16 atoms, 75 k-points, 600-point k-mesh for the density of states): 25 s on 16 vCPUs (AMD EPYC).", "Together these used 24 vCPU-minutes."]}}